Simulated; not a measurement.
{"formula": "Cu2InAlS4", "space_group": "I-42m", "property": "elastic stiffness", "method": {"name": "r²SCAN, from the stresses under strains of about 1% with the atoms relaxed, at 0 K", "program": "dft", "known_error": "In our tests of r²SCAN on semiconductors and insulators without moments, the bulk modulus was typically 6% from the measured one (167 crystals), and the shear modulus 4%, mostly too high (57)."}, "notes": ["The constants are the independent ones, in Voigt's notation, with x along a and y in the plane of a and b.", "The first three moduli are a polycrystal's, as Hill's means of Reuss's and Voigt's bounds, and they give the sound speeds and the Debye temperature. The hydrostatic bulk modulus is a single crystal's, in the limit of zero pressure. The minimum conductivity is Cahill's estimate of what vibrations alone would carry in the same solid fully disordered, at high temperature, and isn't the crystal's.", "An elastically stable crystal can still have unstable vibrations.", "The remaining notes are on the crystal's structure and ground state.", "r²SCAN puts Cu's and Ag's filled d levels too high, so such a compound's gap is typically 0.6 to 1.1 eV too narrow, and can close."], "structure": {"cell": {"a": 5.416, "c": 10.736}, "sites": [["Cu", "4d", 0, 0.5, 0.25], ["In", "2a", 0, 0, 0], ["Al", "2b", 0, 0, 0.5], ["S", "8i", 0.2324, 0.2324, 0.3688]], "relaxed_in": "r²SCAN", "starting_structure": "a calculated one from the Alexandria database"}, "values": {"bulk_modulus_GPa": 81.5, "shear_modulus_GPa": 32.0, "young_modulus_GPa": 84.9, "poisson_ratio": 0.33, "elastically_stable": true, "elastic_constants_GPa": {"C11": 109, "C12": 72.8, "C13": 66.6, "C33": 105, "C44": 43.0, "C66": 48.5}, "density_g_per_cm3": 4.19, "hydrostatic_bulk_modulus_GPa": 81.4, "bulk_modulus_bounds_GPa": [81.4, 81.6], "shear_modulus_bounds_GPa": [29.3, 34.7], "universal_anisotropy_index": 0.92, "bulk_over_shear_modulus": 2.55, "young_moduli_along_x_y_z_GPa": [52.8, 52.8, 55.8], "linear_compressibilities_along_x_y_z_per_TPa": [3.74, 3.74, 4.8], "longitudinal_sound_speed_km_per_s": 5.45, "transverse_sound_speed_km_per_s": 2.76, "mean_sound_speed_km_per_s": 3.1, "debye_temperature_K": 342, "minimum_lattice_thermal_conductivity_W_per_m_K": 0.84}, "ground_state": {"method": "r²SCAN", "program": "dft", "energy_above_hull_meV_per_atom": 4, "magnetic_order": "none"}, "run_times": {"this_property": ["r²SCAN relaxation in a fixed cell for the elastic constants, 4 runs (8 atoms, 392 k-points): from 17 s (5 steps) to 57 s (6 steps) on 16 vCPUs, summing to 2.1 min."]}}